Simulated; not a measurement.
{"title": "Ligand's decomposition on a metal, on bare Pt(111): first NMe₂ is adsorbed alone; and in this step it breaks at its C–H bond", "sort": "ligand's decomposition on a metal", "process": "Steps of this sort occur in chemical vapour and atomic layer deposition. These molecules and this surface are one of many combinations that were calculated for comparison, and need not be a working process.", "equation": "NMe₂* → MeN=CH₂* + H*", "notation": "A star marks what is bound to the surface.", "surface": "bare Pt(111), carrying the product of HNMe₂ → NMe₂* + H", "molecules": ["HNMe₂, dimethylamine"], "series": [{"series": "on several surfaces: first NMe₂ is adsorbed alone; and in this step it breaks at its C–H bond", "what_changes": "the surface", "here": "bare Pt(111)"}, {"series": "on bare Pt(111): first L is adsorbed alone; and in this step it breaks at its C–H bond", "what_changes": "the ligand L", "here": "NMe₂"}], "method": {"slab": "The slab was cut from the bulk crystal, with 4 atomic layers. The lowest 2 are held at the bulk's places. The cell has r²SCAN+rVV10's own lattice constants. For this record DFT relaxed all but the 32 held atoms of the slab's 73 (Pt₆₄C₂H₆N), in a periodic cell of 11.10 by 11.10 Å at 120° (1.07 nm²) that is 22.5 Å high.", "dft": "Plane-wave PAW DFT in our DFT code, with a cutoff of 570 eV (around which the plane waves fade out), a 3×3 mesh of k-points centred on Γ, Gaussian smearing of 0.2 eV and a dipole correction. Structures were converged on r²SCAN+rVV10's own forces, to 0.03 eV/Å unless a doubt says otherwise, by our optimiser, in which a learned potential only chooses the next point. Each energy is then a single point with a search for lower electronic states, magnetic ones included. The values in rev-vdW-DF2 and RPBE are such single points on r²SCAN+rVV10's structures, and not those methods' own minima or saddles. RPBE has no dispersion term, so can put a state that dispersion binds, as it does a large adsorbed molecule, far too high.", "search": "Paths were searched with the potential PET-MAD (PET-MAD-S 1.6, learned from r²SCAN without spin), with D3(BJ) added. From 9 choices of reacting atoms it relaxed 222 poses with the bonds half made, tried to climb from 32 of them to saddles, and drove the bonds from 20 other starts, and found 52 paths, repeats included. The choices were of these sorts: with the ligand's H brought to a Pt atom bonded to nine Pt; with the ligand's H brought to a Pt atom bonded to one N and nine Pt. A second learned potential made 143 further searches for saddles. The path that is given began as the second potential's proposal. 6 of the lowest paths were then tried in DFT. The record gives one that runs downhill from the gas if there is one, and otherwise the lowest, preferring those without side reactions. Each saddle has a negative curvature in DFT, and was followed down on both sides. A lower path, or another reaction altogether, may exist. For the product, DFT also began from a like step's form, with this step's elements put in and relaxed on a learned potential.", "zero_point_terms": "They are harmonic, from the vibrations of 10 atoms at and around the reacting bonds, with all the others held. Each is for r²SCAN+rVV10's own states, and needn't suit a method whose value is between others."}, "known_errors": ["This sort of step passed our check against measurements. Against 3 measured barriers to breaking a C–H bond of an alkyl or of formate, on Cu and Al, with zero-point terms added, r²SCAN+rVV10 was off by 0.17 eV on average (16% of their mean size), and too low in each. On the same structures the error was 0.20 eV (19%) in rev-vdW-DF2, 0.23 eV (22%) in RPBE. Of 2 differences over 0.3 eV between those cases, r²SCAN+rVV10 had the right sign in 2, and was off by 0.21 eV (30%) on average. One reference rests on a desorption peak with an assumed prefactor, and no other bond or metal was checked.", "In 97 random steps of this kind, searched with one potential, a second search with twice the tries found a path more than 0.1 eV lower, or one with no barrier, in 16, where barriers averaged 0.9 eV. Three slower ones hadn't ended, and neither search can find a mechanism that wasn't among its routes.", "On our structures, mostly of non-metals, VASP's single points repeated 133 of r²SCAN+rVV10's barriers to 0.008 eV on average (1% of their mean size), and 159 reaction energies to 0.012 eV (1%). A finer k-mesh moved such values by under 0.01 eV on average (under 1%), and by 0.17 eV at most.", "Energies are electronic ones, extrapolated to no smearing, with no zero-point, thermal or entropy terms and no spin–orbit coupling. They hold for this slab and coverage, and the slab's size wasn't varied for this case."], "doubts": ["Some of these results are doubtful; see the notes after them."], "reacting_bonds": {"site_and_mechanism": "with the ligand's H brought to a Pt atom bonded to one N and nine Pt (as the search began, since a pair that it drew together doesn't meet on the path)", "bonds_to_break": ["C65–H68"], "pairs_that_the_search_drew_together": ["H68–Pt60"], "bonds_free_to_break_or_stay": ["N66–Pt60"]}, "outcome": "One saddle was found on the path.", "values": [{"quantity": "barrier", "definition": "The energy of the saddle less that of the surface before the step. The path itself starts 0.27 eV above the latter, and no barrier between those two was calculated.", "eV": {"r²SCAN+rVV10": 0.45, "rev-vdW-DF2": 0.4, "RPBE": 0.35}, "agreement": "The slab's 2 methods with dispersion span 0.05 eV, or 11% of r²SCAN+rVV10's value.", "zero_point_term_to_add_eV": {"r²SCAN+rVV10": -0.15}}, {"quantity": "reverse barrier", "definition": "The energy of the saddle less that of the path's end.", "eV": {"r²SCAN+rVV10": 0.69, "rev-vdW-DF2": 0.64, "RPBE": 0.71}, "agreement": "The slab's 2 methods with dispersion span 0.05 eV, or 7% of r²SCAN+rVV10's value.", "zero_point_term_to_add_eV": {"r²SCAN+rVV10": -0.06}}, {"quantity": "reaction energy", "definition": "The energy of the path's end less that of the surface before the step. It's negative where the step releases energy. The product is the minimum in which this path ends, and may not be the lowest.", "eV": {"r²SCAN+rVV10": -0.25, "rev-vdW-DF2": -0.24, "RPBE": -0.35}, "agreement": "The slab's 2 methods with dispersion agree on the sign, and span 0.01 eV, or 4% of r²SCAN+rVV10's value. RPBE, without dispersion, has the same sign as r²SCAN+rVV10.", "zero_point_term_to_add_eV": {"r²SCAN+rVV10": -0.09}}, {"quantity": "reaction energy to the lowest product found", "definition": "The same equation's energy, to the lowest product found, which DFT relaxed from a form that this or a like step had reached. This case's series take this value. In it C65 is bonded to H70, H69, N66 and Pt61; N66 is bonded to C65, C67, Pt60 and Pt57; H68 is bonded to Pt62, Pt58 and Pt57. It's the lower of the two in r²SCAN+rVV10, but in RPBE the product of the plain reaction energy lies lower.", "eV": {"r²SCAN+rVV10": -0.44, "rev-vdW-DF2": -0.33, "RPBE": -0.21}, "agreement": "The slab's 2 methods with dispersion agree on the sign, and span 0.11 eV, or 25% of r²SCAN+rVV10's value. RPBE, without dispersion, has the same sign as r²SCAN+rVV10."}], "rate_constants": {"about": "log₁₀ of rates in s⁻¹ over one saddle at one site, by harmonic transition-state theory. Each takes its method's energies, and r²SCAN+rVV10's quantum vibrations of the atoms that the zero-point terms cover, with those under 50 cm⁻¹ raised to that. The spread is that of the methods with dispersion. It isn't the whole error, since tunnelling, other paths, anharmonic motion and the other atoms' entropy are left out. None is given where a barrier is too low for the theory, or from a molecule that the method binds by under 3kT. They haven't been checked against measurements, and aren't rates of growth or etching.", "tables": [{"of": "From the surface before the step over the saddle.", "rates": [{"celsius": 100, "log10_per_second": {"r²SCAN+rVV10": 9.0, "rev-vdW-DF2": 9.6, "RPBE": 10.2}, "spread_in_decades": 0.6}, {"celsius": 200, "log10_per_second": {"r²SCAN+rVV10": 9.9, "rev-vdW-DF2": 10.4, "RPBE": 10.9}, "spread_in_decades": 0.5}, {"celsius": 300, "log10_per_second": {"r²SCAN+rVV10": 10.5, "rev-vdW-DF2": 10.9, "RPBE": 11.3}, "spread_in_decades": 0.4}, {"celsius": 400, "log10_per_second": {"r²SCAN+rVV10": 10.9, "rev-vdW-DF2": 11.3, "RPBE": 11.6}, "spread_in_decades": 0.4}]}, {"of": "Backwards from the path's end over the saddle.", "rates": [{"celsius": 100, "log10_per_second": {"r²SCAN+rVV10": 3.7, "rev-vdW-DF2": 4.4, "RPBE": 3.5}, "spread_in_decades": 0.7}, {"celsius": 200, "log10_per_second": {"r²SCAN+rVV10": 5.5, "rev-vdW-DF2": 6.1, "RPBE": 5.4}, "spread_in_decades": 0.6}, {"celsius": 300, "log10_per_second": {"r²SCAN+rVV10": 6.7, "rev-vdW-DF2": 7.1, "RPBE": 6.6}, "spread_in_decades": 0.4}, {"celsius": 400, "log10_per_second": {"r²SCAN+rVV10": 7.5, "rev-vdW-DF2": 7.9, "RPBE": 7.4}, "spread_in_decades": 0.4}]}]}, "states": {"about": "All of these are r²SCAN+rVV10's, unless a key names another method. An atom's number is its place in the cell, and a bonded neighbour is any atom within about 1.3 times the sum of the covalent radii, which at a saddle can be a mere contact. Energies count from the surface before the step, with any arriving gas far away. An imaginary wavenumber is from DFT's curvature along a direction that the optimiser's model gave, so its size is a lower limit. A d band's centre is taken from 10 eV below the Fermi level to 5 eV above. The dipole is the whole cell's, and is positive where its positive end is on top.", "in_order": [{"state": "the surface before the step", "is": "a minimum", "energy_eV": 0.0, "lengths_Å": {"C65–H68": 1.09, "H68–Pt60": 4.02, "N66–Pt60": 2.1}, "bonded_neighbours_Å": {"Pt60": "N66 2.10, 9 Pt at 2.77 to 2.95", "C65": "H69 1.09, H68 1.09, H70 1.10, N66 1.47", "N66": "C65 1.47, C67 1.47, Pt57 2.10, Pt60 2.10", "H68": "C65 1.09"}, "bader_charges_e": {"Pt60": 0.14, "C65": 0.34, "N66": -0.92, "H68": 0.03}, "work_function_eV": 4.79, "d_band_centres_from_the_fermi_level_eV": {"Pt60": -2.77}, "dipole_e_Å": 0.6}, {"state": "the path's start", "is": "a minimum", "energy_eV": 0.27, "lengths_Å": {"C65–H68": 1.1, "H68–Pt60": 3.33, "N66–Pt60": 1.95}, "other_bonds_since_the_reactants": "Pt57–N66 parted"}, {"state": "the saddle", "is": "a saddle", "energy_eV": 0.45, "lengths_Å": {"C65–H68": 1.42, "H68–Pt60": 2.99, "N66–Pt60": 2.01}, "imaginary_wavenumber_per_cm": 687, "bonded_neighbours_Å": {"Pt60": "N66 2.01, 9 Pt at 2.79 to 2.89", "C65": "H69 1.09, H70 1.09, N66 1.34", "N66": "C65 1.34, C67 1.45, Pt60 2.01", "H68": "Pt57 1.70"}, "bader_charges_e": {"Pt60": 0.2, "C65": 0.53, "N66": -1.07, "H68": 0.01}, "work_function_eV": 4.79, "dipole_e_Å": 0.6, "other_bonds_since_the_reactants": "Pt57–H68 formed, and Pt57–N66 parted"}, {"state": "the path's end", "is": "a minimum", "energy_eV": -0.25, "lengths_Å": {"C65–H68": 3.43, "H68–Pt60": 3.31, "N66–Pt60": 2.04}, "bonded_neighbours_Å": {"Pt60": "N66 2.04, 9 Pt at 2.80 to 2.88", "C65": "H69 1.09, H70 1.09, N66 1.27", "N66": "C65 1.27, C67 1.46, Pt60 2.04", "H68": "Pt57 1.54"}, "bader_charges_e": {"Pt60": 0.18, "C65": 0.73, "N66": -1.18, "H68": 0.0}, "work_function_eV": 4.46, "dipole_e_Å": 0.79, "other_bonds_since_the_reactants": "Pt57–H68 formed, and Pt57–N66 parted"}]}, "structures": {"about": "Positions in Å of the reacting groups and the atoms that hold them, with the vacuum along +z. The slab is periodic in its plane, so two bonded atoms may be printed a cell apart. The minima and saddles are r²SCAN+rVV10's.", "the path's start": "Pt57 5.55 6.43 12.77; Pt60 6.96 3.98 12.97; C65 5.76 4.44 15.65; N66 6.94 4.04 14.92; C67 8.15 4.01 15.71; H68 5.65 5.53 15.61; H69 4.86 4.01 15.19; H70 5.84 4.12 16.70", "the saddle": "Pt57 5.55 6.45 12.88; Pt60 6.96 4.01 12.95; C65 5.80 5.01 15.36; N66 6.88 4.33 14.93; C67 8.13 4.61 15.63; H68 5.67 6.18 14.55; H69 4.83 4.60 15.09; H70 5.87 5.48 16.34", "the path's end": "Pt57 5.54 6.45 12.93; Pt60 6.95 4.01 12.95; C65 6.02 3.40 15.68; N66 6.95 3.93 14.99; C67 8.08 4.54 15.69; H68 5.48 6.56 14.47; H69 5.17 2.94 15.17; H70 6.08 3.40 16.77"}, "notes_on_the_results": {"doubts": ["The search met a form of the surface 0.25 eV below the one that it began from, and energies count from the lower. A state that doesn't share that form may be too high by about as much.", "The program warned of the electronic state or energy of the lowest product (unconfirmed nonmagnetic state).", "The program warned of the electronic state or energy of the surface before the step (unconfirmed state).", "The program warned of the electronic state or energy of the saddle (unconfirmed state).", "The program warned of the electronic state or energy of the path's end (unconfirmed state)."]}, "run_times": ["search for the lowest product with the learned potential PET-MAD and D3(BJ), 2 runs (73 to 74 atoms): 293 to 364 s each on 16 vCPUs (Intel Xeon).", "first guesses at the step's saddles with the learned potential PET-MAD and D3(BJ), 2 runs (73 to 74 atoms): 214 to 361 s each on 16 vCPUs (AMD EPYC).", "relaxations with a learned potential, and not DFT, 2 runs (73 atoms): 12 to 13 s each on one shared H100.", "checks of the proposed structures with the learned potential PET-MAD and D3(BJ), 3 runs (73 to 74 atoms): 21 to 71 s each on 8 vCPUs (AMD EPYC, Intel Xeon).", "r²SCAN+rVV10 relaxation in our DFT code, with the learned potential PET-MAD choosing the steps, 13 runs (64 to 73 atoms): 132 to 2,007 s each on 16 vCPUs (AMD EPYC, AMD EPYC 9755, Intel Xeon).", "r²SCAN+rVV10 single point in our DFT code, with a search for lower electronic states, 16 runs (64 to 73 atoms): 1,339 to 5,302 s each on 16 vCPUs (AMD EPYC, AMD EPYC 9755, Intel Xeon, Intel Xeon 6975P-C).", "r²SCAN+rVV10 relaxation of a molecule in our DFT code, with the learned potential PET-MAD choosing the steps (10 atoms): 24 s on 8 vCPUs (AMD EPYC).", "r²SCAN+rVV10 single point of a molecule in our DFT code, with a search for lower electronic states (10 atoms): 22 s on 8 vCPUs (AMD EPYC).", "search for the step's paths with the learned potential PET-MAD and D3(BJ) (73 atoms): 2,048 s on 16 vCPUs (AMD EPYC).", "searches for saddles and their ends with a learned potential, and not DFT, 3 runs (73 atoms): 7 to 124 s each on one shared H100.", "turning groups about their bonds, with no energies: 3 s on 4 vCPUs (AMD EPYC).", "r²SCAN+rVV10 search for saddles and their ends in our DFT code, with the learned potential PET-MAD choosing the steps (73 atoms): 21,413 s on 16 vCPUs (Intel Xeon).", "rev-vdW-DF2 single point in our DFT code, with a search for lower electronic states, 2 runs (73 atoms): 325 to 980 s each on 16 vCPUs (AMD EPYC, AMD EPYC 9755).", "RPBE single point in our DFT code, with a search for lower electronic states, 2 runs (73 atoms): 474 to 515 s each on 16 vCPUs (AMD EPYC, Intel Xeon 6975P-C).", "rev-vdW-DF2 single points on 2 structures in our DFT code, with a search for lower electronic states (73 atoms): 1,239 s on 16 vCPUs (Intel Xeon).", "RPBE single points on 2 structures in our DFT code, with a search for lower electronic states (73 atoms): 1,265 s on 16 vCPUs (AMD EPYC 9755).", "r²SCAN+rVV10 force constants by finite differences in our DFT code, 3 runs (73 atoms): 2,855 to 6,905 s each on 16 vCPUs (Intel Xeon)."]}